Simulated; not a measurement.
{"formula": "Sr2MgAs2", "space_group": "Cmc2_1", "property": "dielectric response", "method": {"name": "r²SCAN perturbation theory for the field, and r²SCAN+rVV10 finite displacements for the vibrations, at 0 K", "program": "dft", "known_error": "In our tests against measurements, in r²SCAN, electronic permittivities of main-group and closed-shell compounds were typically 4% too high (65 crystals), and static ones under 20 were 4% off (85, mostly measured at room temperature)."}, "notes": ["The indices and the reflectance, at normal incidence, hold well below the gap and above the vibrations, and the polarisability is by Clausius and Mossotti's relation. A single permittivity is a mean over directions, and the single index and the reflectance follow from the mean electronic permittivity. The principal indices are listed lowest first, and the birefringence is their spread.", "Tensors have x along a and y in the plane of a and b, and a Born tensor is that of the atom at its site's listed position, with a row for each direction of the field. An element's sites are numbered in the structure's order.", "The listed frequencies are harmonic, at Γ and transverse, with each degenerate set given once. Stability away from Γ wasn't calculated.", "The static permittivity is for a cell that keeps its shape, so it leaves out any part from a piezoelectric strain.", "The remaining notes are on the crystal's structure and ground state.", "The gap in r²SCAN+rVV10 is typically 20 to 30% too narrow, by our tests."], "structure": {"cell": {"a": 4.438, "b": 16.758, "c": 7.66}, "sites": [["Sr", "4a", 0, 0.0366, 0], ["Sr", "4a", 0, 0.2037, 0.3339], ["Mg", "4a", 0, 0.405, 0.1493], ["As", "4a", 0, 0.1713, 0.7329], ["As", "4a", 0, 0.44, 0.7966]], "relaxed_in": "r²SCAN+rVV10", "starting_structure": "a calculated one, made by putting other elements into a structure from the Materials Project or the Crystallography Open Database and relaxing it with the learned potential PET-OMat"}, "values": {"static_permittivity": 13.8, "electronic_permittivity": 7.43, "ionic_permittivity": 6.33, "refractive_index": 2.73, "principal_refractive_indices": [2.695, 2.741, 2.741], "birefringence": 0.046, "reflectance_below_the_gap": 0.215, "electronic_polarisability_Å3_per_formula_unit": 23.2, "static_permittivity_tensor": [[13.4, 0, 0], [0, 14.2, 0], [0, 0, 13.7]], "electronic_permittivity_tensor": [[7.52, 0, 0], [0, 7.26, 0], [0, 0, 7.51]], "born_charges_e": [{"site": "Sr1", "mean": 2.05, "tensor": [[2.23, 0, 0], [0, 1.54, -0.12], [0, -0.13, 2.38]]}, {"site": "Sr2", "mean": 2.32, "tensor": [[2.24, 0, 0], [0, 2.82, -0.45], [0, -0.46, 1.9]]}, {"site": "Mg", "mean": 1.68, "tensor": [[1.9, 0, 0], [0, 1.5, -0.07], [0, 0.13, 1.64]]}, {"site": "As1", "mean": -3.0, "tensor": [[-3.23, 0, 0], [0, -3.04, -0.19], [0, -0.05, -2.72]]}, {"site": "As2", "mean": -3.05, "tensor": [[-3.14, 0, 0], [0, -2.81, 0.44], [0, 0.17, -3.2]]}], "infrared_active_frequencies_cm-1": [79, 85, 87, 92, 100, 115, 128, 133, 140, 140, 142, 146, 151, 154, 161, 165, 168, 190, 227, 266, 277, 285], "permittivity_that_each_adds": [0.1, 0.13, 0.02, 0.08, 0.0, 0.51, 0.89, 0.14, 0.31, 0.23, 0.31, 0.26, 1.36, 0.08, 0.42, 0.31, 0.07, 0.52, 0.02, 0.17, 0.05, 0.33], "other_optical_frequencies_cm-1": [81, 109, 124, 131, 286], "highest_polar_longitudinal_frequency_cm-1": 308}, "ground_state": {"method": "r²SCAN+rVV10", "program": "dft", "energy_above_hull_meV_per_atom": 0, "magnetic_order": "none"}, "notes_on_the_results": {"notes": ["Of the 6.33 that the ions add to the mean permittivity, 1.36 comes from the vibration at 151 cm⁻¹ (kinetic energy 55% As and 45% Sr), 0.89 from that at 128 cm⁻¹ (61% Sr and 36% As) and 0.52 from that at 190 cm⁻¹ (80% Mg and 18% As). The lowest vibration that adds 0.1 or more is at 79 cm⁻¹ (51% As and 47% Sr), and adds 0.10. The polar vibrations' mean frequency, weighted by what each adds and taken over inverse squares, is 141 cm⁻¹.", "The lowest optical vibration's kinetic energy is 51% As and 47% Sr, and the highest one's 85% Mg and 14% As."]}, "run_times": {"this_property": ["r²SCAN+rVV10 finite-difference Γ-point phonons with their ground state (10 atoms, 48 k-points): 1.7 min on 16 vCPUs (Intel Xeon).", "r²SCAN DFPT permittivity and Born charges with their ground state (10 atoms, 48 k-points, 162-point k-mesh for the density and further k-points of its own for the field's response): 80 s on 16 vCPUs (AMD EPYC).", "Together these used 49 vCPU-minutes."]}}